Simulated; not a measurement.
{"material": "In(101) on HfN(110) (rock salt structure)", "family": "metal films on conducting carbides and nitrides", "design": {"metal": "In(101)", "substrate": "HfN(110)"}, "interface": "In(101) on HfN(110) (rock salt structure)", "metal_structure": "body-centred tetragonal", "model": "A clean film on a clean face, at 0 K. It is strained to a common cell with at least six of its atoms to a layer, and never to a smaller one or a multiple of that, even where the two lattices match, so it usually meets the face at many different sites. The work of adhesion is the work to part them, or twice the metal's surface energy if that is less. The contact angle follows from it by the Young–Dupré equation.", "method": "r²SCAN+rVV10 with PAW at 450 eV, in the DFT code. The learned potential PET-MAD searched for the face's reconstruction and the film's placing, and DFT relaxed the lowest that it found, with the ceramic's lower half held and the film's outer layers rigid. There is no dipole correction. Each material's crystal and surface energy, and an insulator's band edges, were calculated once beforehand, and aren't among this design's timed runs.", "check_against_measurements": {"summary": "The work of adhesion was compared with published wetting, mostly read at second hand (Samsonov 1980, Xiao 1996, Nicholas 1998, Frage 2002, and others). Nearly all is of liquid drops, whose works were divided by 0.78, the median ratio of the liquids' measured tensions to the calculated surface energies. Only six pairs on these crystals were scored, too few for a verdict. Changes between Ag, Cu, Co and Ni on TiN were 0.89 J/m² off, against 1.68 for predicting none. The one change of substrate was 2.7 J/m² off, against a single doubtful angle for Co on ZrN, so the least change is supported only for a change of metal. On TiN and TiC, Ag, Cu, Co and Sn came out 0.5 to 1.2 J/m² too high. Pairs that reacted in the laboratory or were disputed were left out, though some are allowed here, such as Co on TiC. The angle was not scored, and the height is unchecked. Those six are all on the rock salt structure. Two that were found later, Cu on Mo₂C and Ag on Ti₂SnC, were missed by 0.1 and 0.2 J/m². The second was calculated to wet fully, so its value is just twice silver's surface energy. The other structures are unchecked, as are films of Sb, Bi and compounds.", "properties": {"work of adhesion": {"bar": "missed, with an error in a change of 1.30 J/m² where at most 0.45 was allowed, on 4 independent changes where 8 were needed", "least_change_taken_as_resolved": "1.5 J/m²"}}}, "caution": "Some of these results are doubtful; see the notes after them.", "work_of_adhesion_J_per_m2": 1.03, "work_to_part_J_per_m2": 2.19, "work_to_part_before_sides_relax_J_per_m2": 2.4, "work_to_part_by_PET_MAD_J_per_m2": 1.84, "contact_angle_degrees": 0, "metal_surface_energy_J_per_m2": 0.52, "ceramic_surface_energy_mean_of_both_faces_J_per_m2": 3.13, "first_layer_above_highest_ceramic_atom_angstrom": 2.38, "first_layer_to_nearest_ceramic_atom": {"In–N": {"least_angstrom": 2.39, "mean_angstrom": 3.17}, "In–Hf": {"least_angstrom": 2.96, "mean_angstrom": 3.09}}, "in_the_top_angstrom_of_a_cell_of_the_bare_face": "1 Hf and 1 N", "area_angstrom2": 100.9, "film_principal_strains": [-0.0097, -0.0249], "angle_as_laid_between_film_shortest_in_plane_bond_and_face_shortest_repeat_degrees": 23.0, "k_mesh": [5, 2, 1], "structure_relaxed_by_PET_MAD": {"cell_angstrom": [[3.193, 4.515, 0.0], [-15.963, 9.03, 0.0], [0.0, 0.0, 29.749]], "elements": ["N", "N", "N", "N", "N", "N", "N", "Hf", "Hf", "Hf", "Hf", "Hf", "Hf", "Hf", "N", "N", "N", "N", "N", "N", "N", "Hf", "Hf", "Hf", "Hf", "Hf", "Hf", "Hf", "N", "N", "N", "N", "N", "N", "N", "Hf", "Hf", "Hf", "Hf", "Hf", "Hf", "Hf", "N", "N", "N", "N", "N", "N", "N", "Hf", "Hf", "Hf", "Hf", "Hf", "Hf", "Hf", "N", "N", "N", "N", "N", "N", "N", "Hf", "Hf", "Hf", "Hf", "Hf", "Hf", "Hf", "N", "N", "N", "N", "N", "N", "N", "Hf", "Hf", "Hf", "Hf", "Hf", "Hf", "Hf", "In", "In", "In", "In", "In", "In", "In", "In", "In", "In", "In", "In", "In", "In", "In", "In", "In", "In", "In", "In", "In", "In", "In", "In", "In", "In", "In", "In", "In", "In", "In", "In", "In", "In", "In", "In", "In", "In", "In", "In", "In", "In", "In", "In"], "positions_angstrom": [[-12.772, 11.292, 5.567], [-9.58, 11.292, 5.567], [-6.387, 6.777, 5.567], [-9.58, 6.777, 5.567], [-3.194, 6.777, 5.567], [-0.002, 2.262, 5.567], [-3.194, 2.262, 5.567], [-12.772, 9.034, 5.5], [-9.579, 9.034, 5.5], [-6.387, 4.519, 5.5], [-6.387, 9.034, 5.5], [-3.194, 4.519, 5.5], [-0.002, 0.004, 5.5], [-0.002, 4.519, 5.5], [-11.175, 9.035, 7.036], [-7.983, 9.035, 7.036], [-4.79, 4.52, 7.036], [-7.983, 4.52, 7.036], [-1.598, 4.52, 7.036], [-14.368, 9.035, 7.036], [1.595, 4.52, 7.036], [-11.176, 11.292, 6.962], [-11.176, 6.777, 6.962], [-4.791, 6.777, 6.962], [-7.983, 6.777, 6.962], [-1.598, 6.777, 6.962], [1.594, 2.262, 6.962], [-1.598, 2.262, 6.962], [-12.77, 11.288, 8.647], [-9.578, 11.288, 8.647], [-6.385, 6.772, 8.647], [-9.578, 6.772, 8.647], [-3.193, 6.772, 8.647], [-0.0, 2.258, 8.647], [-3.193, 2.258, 8.647], [-12.77, 9.03, 8.647], [-9.578, 9.03, 8.647], [-6.385, 4.515, 8.647], [-6.385, 9.03, 8.647], [-3.193, 4.515, 8.647], [0.0, 0.0, 8.647], [0.0, 4.515, 8.647], [-11.163, 9.039, 10.268], [-7.999, 9.038, 10.241], [-4.813, 4.514, 10.232], [-7.958, 4.517, 10.235], [-1.588, 4.513, 10.226], [-14.362, 9.034, 10.254], [1.588, 4.515, 10.244], [-11.173, 11.294, 10.286], [-11.176, 6.785, 10.28], [-4.793, 6.775, 10.262], [-7.983, 6.779, 10.268], [-1.604, 6.77, 10.263], [1.598, 2.258, 10.268], [-1.602, 2.251, 10.259], [-12.764, 11.296, 11.931], [-9.563, 11.296, 11.942], [-6.369, 6.762, 11.899], [-9.556, 6.782, 11.908], [-3.196, 6.771, 11.898], [-0.026, 2.256, 11.901], [-3.224, 2.242, 11.89], [-12.768, 9.046, 11.936], [-9.558, 9.041, 11.956], [-6.378, 4.506, 11.934], [-6.382, 9.031, 11.847], [-3.207, 4.506, 11.843], [-0.002, 0.002, 11.92], [-0.04, 4.506, 11.928], [-11.174, 9.039, 13.356], [-7.93, 9.046, 13.304], [-4.76, 4.498, 13.285], [-8.003, 4.506, 13.296], [-1.655, 4.51, 13.282], [-14.364, 9.04, 13.345], [1.58, 4.523, 13.28], [-11.164, 11.319, 13.507], [-11.117, 6.783, 13.491], [-4.778, 6.78, 13.486], [-7.942, 6.732, 13.472], [-1.616, 6.756, 13.5], [1.558, 2.318, 13.434], [-1.655, 2.202, 13.444], [-11.175, 13.657, 15.755], [-12.998, 16.135, 16.027], [-15.972, 17.984, 15.206], [-19.008, 19.556, 16.044], [-22.014, 20.732, 16.109], [-24.177, 22.697, 15.758], [-9.949, 16.258, 16.104], [-12.793, 19.567, 16.066], [-19.154, 16.306, 16.1], [-22.406, 17.966, 15.235], [-25.311, 20.065, 16.144], [-13.083, 14.3, 18.656], [-15.784, 16.424, 18.812], [-18.459, 18.274, 18.751], [-21.04, 20.268, 18.848], [-23.602, 22.332, 18.947], [-10.195, 15.422, 18.917], [-12.782, 17.655, 18.644], [-15.513, 19.534, 18.812], [-18.202, 21.579, 18.634], [-23.929, 19.034, 18.662], [-26.507, 21.187, 18.799], [-12.352, 12.157, 21.55], [-14.964, 14.21, 21.55], [-17.577, 16.262, 21.55], [-20.189, 18.314, 21.55], [-22.801, 20.366, 21.55], [-25.413, 22.419, 21.55], [-12.062, 15.441, 21.55], [-14.674, 17.493, 21.55], [-17.286, 19.546, 21.55], [-19.898, 21.598, 21.55], [-22.511, 23.65, 21.55], [-11.363, 13.835, 24.249], [-13.975, 15.888, 24.249], [-16.588, 17.94, 24.249], [-19.2, 19.992, 24.249], [-21.812, 22.044, 24.249], [-24.424, 24.097, 24.249], [-11.073, 17.119, 24.249], [-16.878, 14.656, 24.249], [-19.49, 16.708, 24.249], [-22.102, 18.761, 24.249], [-24.714, 20.813, 24.249]]}, "structure_relaxed_by_DFT": {"cell_angstrom": [[3.193, 4.515, 0.0], [-15.963, 9.03, 0.0], [0.0, 0.0, 29.749]], "elements": ["N", "N", "N", "N", "N", "N", "N", "Hf", "Hf", "Hf", "Hf", "Hf", "Hf", "Hf", "N", "N", "N", "N", "N", "N", "N", "Hf", "Hf", "Hf", "Hf", "Hf", "Hf", "Hf", "N", "N", "N", "N", "N", "N", "N", "Hf", "Hf", "Hf", "Hf", "Hf", "Hf", "Hf", "N", "N", "N", "N", "N", "N", "N", "Hf", "Hf", "Hf", "Hf", "Hf", "Hf", "Hf", "N", "N", "N", "N", "N", "N", "N", "Hf", "Hf", "Hf", "Hf", "Hf", "Hf", "Hf", "N", "N", "N", "N", "N", "N", "N", "Hf", "Hf", "Hf", "Hf", "Hf", "Hf", "Hf", "In", "In", "In", "In", "In", "In", "In", "In", "In", "In", "In", "In", "In", "In", "In", "In", "In", "In", "In", "In", "In", "In", "In", "In", "In", "In", "In", "In", "In", "In", "In", "In", "In", "In", "In", "In", "In", "In", "In", "In", "In", "In", "In", "In"], "positions_angstrom": [[-12.772, 11.292, 5.567], [-9.58, 11.292, 5.567], [-6.387, 6.777, 5.567], [-9.58, 6.777, 5.567], [-3.194, 6.777, 5.567], [-0.002, 2.262, 5.567], [-3.194, 2.262, 5.567], [-12.772, 9.034, 5.5], [-9.579, 9.034, 5.5], [-6.387, 4.519, 5.5], [-6.387, 9.034, 5.5], [-3.194, 4.519, 5.5], [-0.002, 0.004, 5.5], [-0.002, 4.519, 5.5], [-11.175, 9.035, 7.036], [-7.983, 9.035, 7.036], [-4.79, 4.52, 7.036], [-7.983, 4.52, 7.036], [-1.598, 4.52, 7.036], [-14.368, 9.035, 7.036], [1.595, 4.52, 7.036], [-11.176, 11.292, 6.962], [-11.176, 6.777, 6.962], [-4.791, 6.777, 6.962], [-7.983, 6.777, 6.962], [-1.598, 6.777, 6.962], [1.594, 2.262, 6.962], [-1.598, 2.262, 6.962], [-12.77, 11.288, 8.647], [-9.578, 11.288, 8.647], [-6.385, 6.772, 8.647], [-9.578, 6.772, 8.647], [-3.193, 6.772, 8.647], [0.0, 2.258, 8.647], [-3.193, 2.258, 8.647], [-12.77, 9.03, 8.647], [-9.578, 9.03, 8.647], [-6.385, 4.515, 8.647], [-6.385, 9.03, 8.647], [-3.193, 4.515, 8.647], [0.0, 0.0, 8.647], [0.0, 4.515, 8.647], [-11.166, 9.037, 10.27], [-7.99, 9.035, 10.251], [-4.802, 4.512, 10.245], [-7.969, 4.514, 10.246], [-1.598, 4.511, 10.242], [-14.367, 9.032, 10.26], [1.588, 4.513, 10.251], [-11.176, 11.292, 10.297], [-11.179, 6.784, 10.289], [-4.793, 6.772, 10.273], [-7.984, 6.775, 10.278], [-1.6, 6.769, 10.275], [1.597, 2.257, 10.285], [-1.594, 2.251, 10.277], [-12.77, 11.3, 11.916], [-9.571, 11.297, 11.919], [-6.375, 6.768, 11.879], [-9.563, 6.778, 11.889], [-3.195, 6.77, 11.883], [-0.023, 2.261, 11.897], [-3.214, 2.25, 11.88], [-12.772, 9.047, 11.93], [-9.565, 9.039, 11.949], [-6.384, 4.507, 11.933], [-6.382, 9.03, 11.87], [-3.206, 4.511, 11.877], [-0.008, 0.01, 11.928], [-0.031, 4.508, 11.93], [-11.179, 9.04, 13.34], [-7.947, 9.05, 13.298], [-4.773, 4.505, 13.286], [-8.003, 4.511, 13.294], [-1.645, 4.511, 13.282], [-14.363, 9.04, 13.34], [1.581, 4.526, 13.282], [-11.167, 11.32, 13.491], [-11.134, 6.774, 13.472], [-4.786, 6.774, 13.472], [-7.953, 6.74, 13.46], [-1.616, 6.76, 13.494], [1.566, 2.311, 13.443], [-1.644, 2.214, 13.455], [-11.202, 13.633, 15.755], [-13.039, 16.168, 16.045], [-15.97, 17.969, 15.31], [-18.998, 19.475, 16.024], [-22.0, 20.757, 16.094], [-24.195, 22.708, 15.714], [-9.999, 16.258, 16.128], [-12.811, 19.468, 16.049], [-19.165, 16.372, 16.07], [-22.417, 17.947, 15.294], [-25.287, 20.045, 16.134], [-13.052, 14.22, 18.616], [-15.772, 16.463, 18.726], [-18.391, 18.325, 18.805], [-20.976, 20.314, 18.819], [-23.551, 22.336, 18.888], [-10.14, 15.283, 18.901], [-12.731, 17.594, 18.702], [-15.444, 19.562, 18.754], [-18.12, 21.604, 18.556], [-23.853, 19.036, 18.64], [-26.47, 21.127, 18.785], [-12.364, 12.16, 21.527], [-14.976, 14.212, 21.527], [-17.589, 16.265, 21.527], [-20.201, 18.317, 21.527], [-22.813, 20.369, 21.527], [-25.425, 22.421, 21.527], [-12.074, 15.444, 21.527], [-14.686, 17.496, 21.527], [-17.298, 19.548, 21.527], [-19.911, 21.6, 21.527], [-22.523, 23.653, 21.527], [-11.375, 13.838, 24.226], [-13.988, 15.89, 24.226], [-16.6, 17.942, 24.226], [-19.212, 19.995, 24.226], [-21.824, 22.047, 24.226], [-24.436, 24.099, 24.226], [-11.085, 17.121, 24.226], [-16.89, 14.659, 24.226], [-19.502, 16.711, 24.226], [-22.114, 18.763, 24.226], [-24.726, 20.816, 24.226]]}, "work_of_adhesion_is_capped": "The calculated work to part is larger than the metal's own work of cohesion, so the work of adhesion is the latter. The work to part is the interface's, and a margin of under about 0.1 J/m² doesn't settle which would break first.", "notes_on_the_results": {"warnings": ["The first layer's atoms have moved sideways against one another by 0.8 Å in rms, so that layer has turned or rearranged under the rest of the film, and the results are for that structure. In PET-MAD this placing takes 1.84 J/m² to part, against a median of 1.82 for all 16."]}, "run_times": ["search of a film's placings with PET-MAD (128 atoms): 105 s on 16 vCPUs (AMD EPYC).", "r²SCAN+rVV10 relaxation of a slab, 5 runs (44 to 128 atoms): 43 to 502 s each on 16 vCPUs (AMD EPYC, Intel Xeon)."]}